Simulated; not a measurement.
{"formula": "CuMnGaSe3", "space_group": "Cm", "property": "band gap", "method": {"name": "HSE06, without phonons or spin–orbit coupling", "program": "dft", "known_error": "In our tests on 44 magnetic insulators of 3d metals, HSE06 missed the measured gap, mostly an edge of absorption, by 0.7 eV on average, and was usually too wide."}, "notes": ["Whether the gap is direct is judged in the zone of the magnetic cell, which is twice as large as the crystal's primitive cell and folds its bands.", "The remaining notes are on the crystal's structure and ground state.", "r²SCAN can choose the wrong magnetic order, or give one to a crystal that really has none."], "values": {"band_gap_eV": 1.43, "gap_type": "direct", "least_direct_gap_eV": 1.43}, "structure": {"cell": {"a": 13.312, "b": 3.984, "c": 5.724, "beta": 115.42}, "sites": [["Cu", "2a", 0, 0, 0], ["Mn", "2a", 0.3331, 0, 0.3249], ["Ga", "2a", 0.6611, 0, 0.6381], ["Se", "2a", 0.1585, 0, 0.8938], ["Se", "2a", 0.5013, 0, 0.2332], ["Se", "2a", 0.8334, 0, 0.5933]], "relaxed_in": "r²SCAN", "starting_structure": "a calculated one, made by putting other elements into a structure from the Materials Project or the Crystallography Open Database and relaxing it with the learned potential PET-OMat"}, "ground_state": {"method": "r²SCAN", "program": "dft", "energy_above_hull_meV_per_atom": 22, "band_gap_eV": 0.71, "magnetic_order": "antiferromagnetic"}, "run_times": {"this_property": ["HSE06 single point with band energies (12 atoms, 36 k-points, bands at 5 k-points, spin-polarised): 82 s on 16 vCPUs (AMD EPYC)."]}}